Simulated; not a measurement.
{"formula": "SrAg", "space_group": "Cmcm", "property": "electric field gradients and quadrupole couplings", "method": {"name": "r²SCAN", "program": "dft", "known_error": "In our tests on 74 crystals, 83 quadrupole couplings of various elements lay typically 10% from the measured ones, and within 25% four times in five, though small ones can be far off."}, "notes": ["The gradients are for atoms at rest. Vzz is the tensor's principal value of largest size. A coupling is the size of eQVzz/h, for the isotope's tabulated quadrupole moment Q (Stone, IAEA, INDC(NDS)-0833, 2021)."], "caution": "Some of these results are doubtful; see the notes after them.", "values": {"sites": {"Sr": {"Vzz_1e21_V_per_m2": 1.31, "asymmetry": 0.62, "Vzz_axis": "along b (towards a neighbouring Ag)", "isotope": "87Sr", "quadrupole_coupling_size_MHz": 9.63, "highest_NQR_line_MHz": 1.55}, "Ag": {"Vzz_1e21_V_per_m2": 5.0, "asymmetry": 0.77}}}, "structure": {"cell": {"a": 4.459, "b": 11.905, "c": 4.769}, "sites": [["Sr", "4c", 0, 0.1399, 0.25], ["Ag", "4c", 0, 0.4317, 0.25]], "relaxed_in": "r²SCAN", "starting_structure": "a guess, made by putting other elements into another crystal's structure, and relaxing or resizing it with learned potentials"}, "ground_state": {"method": "r²SCAN", "program": "dft", "energy_above_hull_meV_per_atom": 0, "magnetic_order": "none"}, "notes_on_the_results": {"notes": ["At Ag, a coarser mesh of k-points may change the gradient by up to a quarter, or by 0.04 × 10²¹ V/m² where it is small."]}, "run_times": {"this_property": ["r²SCAN single point with electric field gradients, 2 runs (4 atoms): 12 s (3,234 k-points) and 35 s (8,400 k-points) on 16 vCPUs."]}}